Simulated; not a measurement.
{"formula": "Zr3Cu4Sn4", "space_group": "I-42m", "property": "Mössbauer parameters", "of": {"nucleus": "119Sn"}, "method": {"name": "r²SCAN", "program": "dft", "known_error": "In our tests its isomer shifts missed 27 measured ones by 0.12 mm/s on average, and its splittings were typically a quarter off, and too large for tin(II)."}, "notes": ["The parameters are for atoms at rest. Velocities are for the γ ray of 23.87 keV. The splitting has the sign of eQVzz, for the excited level's tabulated quadrupole moment Q of −132 mb (Stone, IAEA, INDC(NDS)-0833, 2021). A site's number counts its element's sites in the structure's order.", "The isomer shift is against CaSnO₃ or SnO₂, from the density at the nucleus by a straight line that is fitted to the measured shifts of 27 sites. How well it ranks similar crystals hasn't been tested.", "Spin–orbit coupling is left out, which can move the gradients at and beside Sn. In our tests it moved some heavy elements' by next to nothing, and Bi's in Bi₂Se₃ by over half.", "Where the asymmetry is near 1, the signs and Vzz's axis say little."], "caution": "The crystal's structure or ground state is in some doubt; see the notes after the results.", "values": {"sites": {"Sn1": {"isomer_shift_mm_per_s": 1.68, "quadrupole_splitting_mm_per_s": -1.3, "Vzz_1e21_V_per_m2": 15.7, "asymmetry": 0.0, "Vzz_axis": "at right angles to c"}, "Sn2": {"isomer_shift_mm_per_s": 1.65, "quadrupole_splitting_mm_per_s": 0.91, "Vzz_1e21_V_per_m2": -9.96, "asymmetry": 0.82, "Vzz_axis": "at right angles to c"}}, "mean_isomer_shift_mm_per_s": 1.66}, "structure": {"cell": {"a": 6.153, "c": 12.29}, "sites": [["Zr", "2a", 0, 0, 0], ["Zr", "4d", 0, 0.5, 0.25], ["Cu", "8i", 0.2528, 0.2528, 0.3753], ["Sn", "4c", 0, 0.5, 0], ["Sn", "4e", 0, 0, 0.2593]], "relaxed_in": "r²SCAN", "starting_structure": "a calculated one from the Open Quantum Materials Database"}, "ground_state": {"method": "r²SCAN", "program": "dft", "energy_above_hull_meV_per_atom": 39, "magnetic_order": "none"}, "notes_on_the_results": {"notes": ["By Löwdin's projections, Sn1's valence shell holds 1.45 s and 3.22 p electrons, of which the p orbital along the axis of Vzz holds 0.97 electrons, and the two across it 1.13 each on average; Sn2's valence shell holds 1.43 s and 3.23 p electrons, of which the p orbital along the axis of Vzz holds 1.15 electrons, and the two across it 1.04 each on average. These counts move charge from anions to cations, so they compare only between sites with like neighbours, and to about 0.03 electron. In our tests an imbalance of under 0.2 electron followed the gradient poorly. In a few test crystals an s electron was worth about +3.6 mm/s of shift, and a p electron −0.4.", "The remaining notes are on the crystal's structure and ground state.", "The ground state's bands, in r²SCAN, touch or overlap only slightly, and that functional can close a real gap."]}, "run_times": {"this_property": ["r²SCAN single point with electric field gradients (11 atoms, 864 k-points): 36 s on 16 vCPUs (Intel Xeon).", "r²SCAN single point with electric field gradients (11 atoms, 392 k-points): 68 s on 4 vCPUs (Intel Xeon).", "r²SCAN single point (11 atoms, 392 k-points): 74 s on 4 vCPUs (Intel Xeon).", "Together these used 19 vCPU-minutes."]}}